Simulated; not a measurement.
{"material": "AlN with Mg on 8.33% of the cation sites and Si on 8.33% of the cation sites, stress-free", "wanted": "its permittivity, stiffness and piezoelectric constants", "series": ["AlN with 4 Mg on cation sites and 4 X on cation sites, in a cell of 48 formula units, stress-free: the element X changes", "AlN with n Mg on cation sites and n Si on cation sites, in a cell of 48 formula units, stress-free: the number n changes", "Wurtzites with 4 Mg on cation sites and 4 Si on cation sites, in a cell of 48 formula units, stress-free: the host changes", "AlN with 4 X on cation sites and 4 Si on cation sites, in a cell of 48 formula units, stress-free: the element X changes"], "method": "Plane-wave PAW DFT in our DFT code, at 0 K, in a neutral periodic cell of 48 formula units, Al40Mg4Si4N48, with a smooth cutoff centred at 570 eV (510 in HSE06). Structures were searched with the learned potential PET-MAD, and relaxed on the forces of r²SCAN+rVV10. The cations are in one fixed quasi-random arrangement. The cell's a and c are relaxed, and it keeps its hexagonal shape. Values in r²SCAN, PBEsol, LDA and HSE06 are each relaxed again in that functional, on its own lattice. Gaps are between the last filled and the first empty level on four k-points that include Γ, after a search for lower electronic states. Optical permittivities and Born charges are by perturbation theory, on k-points that our DFT code refines. The ions' harmonic response, the stiffness and the Berry phases are by finite differences on the k-point (¼, ¼, ¼), and in HSE06 on those four points.", "definitions": "Permittivities are relative and at fixed strain, stiffnesses are at fixed field, and piezoelectric constants are the proper ones. All are those of one domain, with no part from moving walls, hopping defects or a change of phase. Axis 3 is c, from a cation to the anion that it bonds along c, and the tensors are averaged about it. d33f = e33/C33 and e31f = e31 − e33·C13/C33 are a clamped film's, kt² = e33²/(e33² + ε₀·ε33·C33), and the sound speed is the longitudinal one at open circuit. The effective polar frequency is that at which one vibration with all the Born charges' strength would give the ions' part of the permittivity. The shifts are means along axis 3, for a field or a strain along it, and linearity is tested only there. Coordinations are Hoppe's effective ones.", "known_errors": ["Mean errors of r²SCAN+rVV10 against measurements at room temperature, with marks that were set beforehand: undoped wurtzites' stiffness, 5% on 15 values (mark 10%); undoped wurtzites' piezoelectric constants, 17% on 6 values (mark 20%); undoped wurtzites' static permittivity, 8% on 5 values (mark 15%); AlScN's stiffness, 5% on 14 values (mark 10%) and 8% on 6 changes with doping (mark 50%); AlScN's piezoelectric constants e, 10% on 11 values (mark 20%) and 22% on 2 changes with doping (mark 50%); AlScN's piezoelectric constants d, 13% on 7 values (mark 30%); d33 in wurtzite alloys other than AlScN, 57% on 4 values (mark 30%), which misses; their gain in d33, 37% on 6 changes with doping (mark 50%); AlN alloys' coupling, 36% on 7 values (mark 30%) and 65% on 2 changes with doping (mark 50%), which misses; AlN alloys' sound speed, 6% on 5 values (mark 7%) and 20% on 3 changes with doping (mark 50%); AlN alloys' static permittivity, 19% on 8 values (mark 20%); wurtzites' optical permittivity, 12% on 11 values (mark 10%) and 37% on 5 changes with doping (mark 50%), which misses.", "For AlN and its alloys alone, the sizes were off by these amounts: static permittivity −35 to +15% (9 values); constants e −13 to +24% (14 values); constants d −22 to +28% (9 values); coupling −4 to +94% (7 values); stiffness −16 to +14% (19 values); optical permittivity −6 to −3% (3 values).", "Most alloys' measured values are films' or resonators', and laboratories differ by up to about half, so that error may not all be the method's. Strained films, GaN's piezoelectric constants and hosts other than AlN, GaN and ZnO weren't checked against measurements.", "Against denser k-meshes, in three alloys, the semilocal permittivities, stiffnesses and e33 moved by 0.2% at most, and the shears' e by under 2%.", "In 8 polar cells VASP, along our DFT code's patterns of shifts, differed on average by 12.6% in the ions' part of ε33, 1.2% in e33 and 0.3% in C33.", "In 12 nitride alloys, the standard deviation between two or three quasi-random arrangements was 0 to 8% in e33, 1 to 12% in d33f and 0 to 5% in ε33."], "phases": {"wurtzite": {"static_permittivity_33": {"r²SCAN+rVV10": 9.31, "r²SCAN": 9.34, "PBEsol": 9.99, "LDA": 9.73, "HSE06": 9.31}, "static_permittivity_11": {"r²SCAN+rVV10": 7.94, "r²SCAN": 7.96, "PBEsol": 8.47, "LDA": 8.26, "HSE06": 7.91}, "optical_permittivity_33": {"r²SCAN+rVV10": 4.42, "r²SCAN": 4.4, "PBEsol": 4.82, "LDA": 4.72, "HSE06": 4.33}, "optical_permittivity_11": {"r²SCAN+rVV10": 4.22, "r²SCAN": 4.2, "PBEsol": 4.58, "LDA": 4.48, "HSE06": 4.15}, "e33_C_per_m2": {"r²SCAN+rVV10": 1.49, "r²SCAN": 1.44, "PBEsol": 1.57, "LDA": 1.64, "HSE06": 1.5}, "e31_C_per_m2": {"r²SCAN+rVV10": -0.59, "r²SCAN": -0.57, "PBEsol": -0.63, "LDA": -0.65, "HSE06": -0.59}, "e15_C_per_m2": {"r²SCAN+rVV10": -0.32, "r²SCAN": -0.3, "PBEsol": -0.35, "LDA": -0.37, "HSE06": -0.32}, "d33_pm_per_V": {"r²SCAN+rVV10": 5.4, "r²SCAN": 5.2, "PBEsol": 6.4, "LDA": 6.4, "HSE06": 5.5}, "d31_pm_per_V": {"r²SCAN+rVV10": -2.2, "r²SCAN": -2.1, "PBEsol": -2.6, "LDA": -2.6, "HSE06": -2.3}, "d15_pm_per_V": {"r²SCAN+rVV10": -2.7, "r²SCAN": -2.6, "PBEsol": -3.2, "LDA": -3.3, "HSE06": -2.7}, "d33f_pm_per_V": {"r²SCAN+rVV10": 4.1, "r²SCAN": 3.97, "PBEsol": 4.7, "LDA": 4.68, "HSE06": 4.18}, "e31f_C_per_m2": {"r²SCAN+rVV10": -1.02, "r²SCAN": -0.98, "PBEsol": -1.12, "LDA": -1.18, "HSE06": -1.04}, "thickness_coupling_kt2_percent": {"r²SCAN+rVV10": 6.9, "r²SCAN": 6.5, "PBEsol": 7.7, "LDA": 8.2, "HSE06": 7.1}, "C33_GPa": {"r²SCAN+rVV10": 363, "r²SCAN": 362, "PBEsol": 334, "LDA": 349, "HSE06": 359}, "C11_GPa": {"r²SCAN+rVV10": 391, "r²SCAN": 390, "PBEsol": 362, "LDA": 380, "HSE06": 390}, "C12_GPa": {"r²SCAN+rVV10": 136, "r²SCAN": 133, "PBEsol": 132, "LDA": 140, "HSE06": 137}, "C13_GPa": {"r²SCAN+rVV10": 106, "r²SCAN": 104, "PBEsol": 105, "LDA": 111, "HSE06": 108}, "C44_GPa": {"r²SCAN+rVV10": 117, "r²SCAN": 118, "PBEsol": 106, "LDA": 111, "HSE06": 118}, "sound_speed_along_c_km_per_s": {"r²SCAN+rVV10": 10.94, "r²SCAN": 10.93, "PBEsol": 10.59, "LDA": 10.73, "HSE06": 10.9}, "gap_eV": {"r²SCAN+rVV10": 4.18, "r²SCAN": 4.19, "PBEsol": 3.47, "LDA": 3.72, "HSE06": 4.97}, "lattice_constants_A": {"r²SCAN+rVV10": [3.109, 4.983], "r²SCAN": [3.113, 4.99], "PBEsol": [3.119, 4.993], "LDA": [3.094, 4.953], "HSE06": [3.11, 4.979]}, "what_explains_them_in_r²SCAN+rVV10": {"c_over_a": 1.603, "mean_u": 0.3817, "least_and_most_buckling_of_a_column_A": [0.49, 0.67], "volume_per_cation_site_A3": 20.86, "density_g_per_cm3": 3.253, "by_element": {"Al": {"coordination": 3.9, "bond_A": 1.885, "bader_charge_e": 2.5, "born_charge_11_33_e": [2.54, 2.69], "shift_against_N_pm_per_MV_per_cm": 0.22, "shift_against_N_pm_per_percent_of_strain": 0.92}, "Mg": {"coordination": 4.0, "bond_A": 2.024, "bader_charge_e": 1.69, "born_charge_11_33_e": [1.81, 1.95], "shift_against_N_pm_per_MV_per_cm": 0.22, "shift_against_N_pm_per_percent_of_strain": 1.17}, "Si": {"coordination": 3.9, "bond_A": 1.78, "bader_charge_e": 3.14, "born_charge_11_33_e": [3.09, 3.22], "shift_against_N_pm_per_MV_per_cm": 0.16, "shift_against_N_pm_per_percent_of_strain": 0.79}, "N": {"coordination": 3.8, "bond_A": 1.88, "bader_charge_e": -2.49, "born_charge_11_33_e": [-2.52, -2.67]}}, "largest_shear_stress_that_the_held_shape_leaves_GPa": 0.2, "effective_polar_frequency_11_33_per_cm": [664, 613], "ions'_part_of_the_permittivity_33": {"linear": 4.89, "between fields of ±1 MV/cm": 4.89}, "with_the_ions_clamped": {"e33_C_per_m2": -0.41, "C33_GPa": 470}, "ions'_part_of_e33_C_per_m2": {"linear": 1.9, "between strains of ±0.5%": 1.9}}}}, "changes": {"from": "AlN, stress-free", "the wurtzite phase's static permittivity along c": {"r²SCAN+rVV10": 0.16, "r²SCAN": 0.17, "PBEsol": 0.2, "LDA": 0.2, "HSE06": 0.16, "methods_agree_on_the_sign": "yes"}, "the wurtzite phase's e33, in C/m²": {"r²SCAN+rVV10": -0.02, "r²SCAN": -0.02, "PBEsol": -0.02, "LDA": 0.0, "HSE06": -0.03, "methods_agree_on_the_sign": "too close to tell"}, "the wurtzite phase's d33 with its plane clamped, in pm/V": {"r²SCAN+rVV10": 0.18, "r²SCAN": 0.16, "PBEsol": 0.22, "LDA": 0.25, "HSE06": 0.16, "methods_agree_on_the_sign": "yes"}, "the wurtzite phase's thickness coupling kt², in %": {"r²SCAN+rVV10": 0.1, "r²SCAN": 0.1, "PBEsol": 0.1, "LDA": 0.3, "HSE06": 0.0, "methods_agree_on_the_sign": "too close to tell"}, "the wurtzite phase's C33, in GPa": {"r²SCAN+rVV10": -21, "r²SCAN": -22, "PBEsol": -20, "LDA": -22, "HSE06": -22, "methods_agree_on_the_sign": "yes"}}, "r²SCAN+rVV10_structure_of_the_wurtzite_phase": {"cell_A": [[9.328, 0.0, 0.0], [0.0, 10.771, 0.0], [0.0, 0.0, 9.966]], "fractional_positions": {"Al": "0.9992 0.9987 0.9989; 0.1675 0.2492 0.9977; 0.0012 0.1671 0.2496; 0.1651 0.4143 0.2505; 0.0013 0.9994 0.5009; 0.1689 0.2491 0.5020; 0.9991 0.1672 0.7503; 0.1671 0.4157 0.7468; 0.0005 0.4990 0.9965; 0.1697 0.7493 0.9981; 0.9985 0.6650 0.2522; 0.1674 0.9178 0.2512; 0.0008 0.5017 0.5029; 0.1603 0.7521 0.5023; 0.0000 0.6680 0.7507; 0.1652 0.9172 0.7522; 0.3343 0.9978 0.9964; 0.5009 0.2522 0.9997; 0.3335 0.1668 0.2496; 0.4982 0.4163 0.2482; 0.4963 0.2485 0.5025; 0.3349 0.1633 0.7513; 0.3327 0.5016 0.0007; 0.4984 0.7464 0.9955; 0.5029 0.9199 0.2520; 0.5041 0.7518 0.5002; 0.4998 0.9153 0.7519; 0.8319 0.2531 0.9963; 0.6641 0.1672 0.2521; 0.6654 0.9994 0.5017; 0.8331 0.2475 0.5007; 0.6652 0.1676 0.7499; 0.8335 0.4179 0.7490; 0.6676 0.5006 0.9962; 0.8331 0.7502 0.9963; 0.8305 0.9202 0.2539; 0.6662 0.5008 0.5007; 0.8353 0.7523 0.5021; 0.6692 0.6679 0.7480; 0.8353 0.9169 0.7504", "Mg": "0.3329 0.0000 0.5013; 0.5000 0.4165 0.7493; 0.3333 0.6684 0.7474; 0.6674 0.0011 0.9956", "Si": "0.3332 0.6623 0.2519; 0.3308 0.4974 0.5001; 0.8355 0.4169 0.2524; 0.6693 0.6653 0.2539", "N": "0.9982 0.9996 0.1906; 0.1658 0.2518 0.1887; 0.0005 0.1688 0.4390; 0.1719 0.4223 0.4397; 0.9998 0.0031 0.6906; 0.1658 0.2492 0.6918; 0.9987 0.1679 0.9426; 0.1678 0.4173 0.9406; 0.9908 0.4950 0.1939; 0.1768 0.7417 0.1963; 0.9973 0.6639 0.4388; 0.1558 0.9101 0.4347; 0.0001 0.4996 0.6907; 0.1547 0.7555 0.6871; 0.0012 0.6648 0.9458; 0.1649 0.9152 0.9458; 0.3343 0.9983 0.1907; 0.5005 0.2526 0.1922; 0.3318 0.1786 0.4343; 0.4916 0.4245 0.4404; 0.3318 0.9977 0.7049; 0.4987 0.2398 0.6868; 0.3340 0.1676 0.9440; 0.4991 0.4208 0.9582; 0.3301 0.5074 0.1967; 0.5017 0.7340 0.1987; 0.3330 0.6569 0.4328; 0.5095 0.9096 0.4359; 0.3221 0.4958 0.6691; 0.5126 0.7528 0.6834; 0.3324 0.6642 0.9520; 0.4915 0.9073 0.9414; 0.6679 0.0024 0.2005; 0.8321 0.2631 0.1936; 0.6662 0.1698 0.4411; 0.8340 0.4166 0.4295; 0.6687 0.0003 0.6931; 0.8343 0.2526 0.6887; 0.6672 0.1803 0.9375; 0.8345 0.4197 0.9404; 0.6779 0.5046 0.1990; 0.8226 0.7449 0.1942; 0.6695 0.6646 0.4289; 0.8340 0.9169 0.4429; 0.6788 0.5059 0.6837; 0.8348 0.7499 0.6899; 0.6676 0.6655 0.9413; 0.8448 0.9098 0.9374"}}, "run_times": ["one phase's search with PET-MAD, and its r²SCAN+rVV10 relaxations in our DFT code, 2 runs (96 atoms): 131 to 219 s each on 8 vCPUs (AMD EPYC).", "r²SCAN+rVV10 relaxations and responses to fields and strains, for 1 phase, in our DFT code (96 atoms): 714 s on 16 vCPUs (AMD EPYC).", "the phases relaxed again in r²SCAN, in our DFT code, with steps from PET-MAD (96 atoms): 66 s on 8 vCPUs (AMD EPYC).", "r²SCAN relaxations and responses to fields and strains, for 1 phase, in our DFT code (96 atoms): 386 s on 16 vCPUs (AMD EPYC).", "the phases relaxed again in PBEsol, in our DFT code, with steps from PET-MAD (96 atoms): 41 s on 8 vCPUs (AMD EPYC).", "PBEsol relaxations and responses to fields and strains, for 1 phase, in our DFT code (96 atoms): 373 s on 16 vCPUs (AMD EPYC).", "the phases relaxed again in LDA, in our DFT code, with steps from PET-MAD (96 atoms): 38 s on 8 vCPUs (AMD EPYC).", "LDA relaxations and responses to fields and strains, for 1 phase, in our DFT code (96 atoms): 1,016 s on 16 vCPUs (Intel Xeon).", "HSE06 relaxations and responses to fields and strains, for 1 phase, in our DFT code (96 atoms): 112 s on one H200."]}